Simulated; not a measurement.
{"subject": "A step of wet etching: the Si–N bond of Si(NH₂)₂(OH)–NHSiH₃, attacked in water by water, with 2 further water molecules", "context": "The cluster is a free molecule that stands for one site of silicon nitride, with no lattice to hold it. The etchant is met in rinses and every aqueous bath. Clusters and etchants are crossed systematically, so this needn't be a workable etch, and one step's rate isn't a film's etch rate.", "cluster_smiles": "N[Si:1](N)(O)[NH:2][SiH3]", "etchant_smiles": "[OH2:3]", "numbered_atoms": "1 is the centre, 2 leaves it, and 3 or an atom like it attacks. Protons on N, O, S and halogens are free to move, so the names are of the starting forms.", "total_charge": 0, "method": {"search": "A learned potential (OrbMol-v2), with a correction for the solvent that we fitted to DFT, searched at random for the complexes, intermediates and saddles, with protons passing directly or by way of the other molecules. It kept only paths on which the named etchant breaks the named bond, though a water may bind the centre too, and which leave the cluster's other bonds whole. So an attack by another of the molecules, on another bond or on a capping group may be faster. Most of that search ran on a quicker network that we taught to copy the potential, which then refined the lowest. All structures are closed shells, so no path by way of radicals, or of the solid's own electrons and holes, was searched.", "structures_and_vibrations": "B3LYP-D4 in PySCF, in a C-PCM continuum of water with SMD's radii (but at least 2 Å for metals), then converged the lowest candidates, followed each saddle downhill to both its ends by relaxations in short steps, and gave the vibrations, by differences of its forces. Its basis is def2-SVP on H to F, and def2-TZVP on heavier atoms without the main groups' f functions, with diffuse functions on N, chalcogens and halogens. Every structure, vibration and energy here is from DFT or beyond. ", "energies": "Final energies are single points by PySCF, in the def2-TZVPD basis with density fitting, in SMD's continuum of water at 25 °C, with SMD18's radii for Br and I and at least 2 Å for each metal. Elements past Kr have def2's scalar-relativistic core potentials, and there is no other relativity, no spin–orbit coupling and no counterpoise correction. The second continuum is C-PCM, with 1.2 times the van der Waals radii (1.32 Å for H, and at least 2.4 Å for metals) and no surface tensions. The values in a vacuum are on the same structures. There most ions with two or more negative charges don't bind their last electrons, which only the basis holds in. CCSD(T) is a composite estimate of its basis limit in a vacuum, with ωB97M-V's solvation energy added: Hartree–Fock in quadruple zeta, MP2's correlation extrapolated from triple and quadruple zeta (both by PySCF), and Psi4's DLPNO-CCSD(T) less its local MP2 in triple zeta, with its normal cut-offs, but for a tight one on pairs and looser ones on triples. The bases are jun-cc-pV(n+d)Z for H, B to F and Al to Cl, cc-pwCVnZ for the d block, and aug-cc-pwCVnZ less its highest diffuse shell for the heavier p block, with core potentials from Cu on. The d block's outer cores and the heavier p block's d shells are correlated, and other cores are frozen. On 14 small reactions of ours, the local approximation was 0.014 eV (0.6% of their mean size) from canonical CCSD(T) on average, and at most 0.04 eV (3%), and bound every complex a little too weakly.", "charges_and_bond_orders": "Charges, Wiberg's bond orders (both in intrinsic atomic orbitals) and frontier levels are ωB97M-V's in SMD. Atoms are numbered by their lines in that point's own structure, and angles are in degrees.", "free_energies": "A free energy adds to each method's energy the zero-point and thermal terms of a rigid rotor and harmonic oscillator, with Grimme's free-rotor entropy for soft modes, at 1 mol/L. Each state is the lowest arrangement that was found for it, with no symmetry number or entropy of conformers, so values are for one bond. Changes of conformer and of hydrogen bonds, the moves of protons away from an intermediate's centre or within the reactants' and products' complexes, and a metal's uptake of water are all taken to be fast.", "barriers_and_rates": "The barrier is the largest rise in free energy along the path, from the separate reactants, their complex, or any intermediate that is reached before that rise's top. B3LYP-D4, with estimated thermal terms, judges which minima off the path are so reached. But where such a minimum seemed deep enough to raise the barrier, and its way in lay within about 30 kJ/mol of that top, ωB97M-V at 25 °C settles it for all methods. Every method's barrier is along the path that is lowest by ωB97M-V, which needn't be its own lowest. Rates are Eyring's, with no tunnelling or recrossing. The continuum is that of pure water at 25 °C at every temperature, which is a rough stand-in for a hot or concentrated bath, and its own entropy is counted in the energy. Bringing molecules together costs a gas's entropy here, so a barrier from the separate reactants probably grows too fast with temperature, by roughly 15 kJ/mol in 100 K, and these rates give no reliable activation energy."}, "known_errors": "These calculations missed their check against measurements, in every method. On 31 measured rates of molecules in water, ωB97M-V's barriers are 13 kJ/mol (17%) off on average, which is over a hundredfold in rate. It orders 49 of 53 clearly different pairs of molecules' rates rightly, but its differences are about as far off as the measured ones are large. Against 19 etch rates of Si, Ge and their compounds, each taken as one site's barrier, it's 27 kJ/mol (30%) off, and orders only 16 of 21 clear pairs rightly, so it doesn't predict selectivities. Its 22 activation energies are 30 kJ/mol (51%) too low on average. No molecule tested an oxidation, fluoride's attack on Si, or any bond of Si or Ge but Si–O, and nothing tested HfO₂, ZrO₂, a low-k film or any III–V compound but AlN. For Si–N bonds, ωB97M-V's barriers are 38 kJ/mol (40%) too low on average against six etch rates of silicon nitride, and they wrongly make it faster than silica in dilute HF. In our own tests, three new searches in place of the one, with an earlier and less thorough way of following them up, moved 102 barriers by 4 kJ/mol (6%) on average, 13 of them by over 10, and by at most 26. Converging and vibrating the structures again in a triple-zeta basis on every atom moved 21 smaller cases' barriers by 1.2 kJ/mol (1.4%) on average, and by at most 4. The forces leave out the grid's response. Adding it, on a finer grid, moved 34 structures' free energies by 0.3 kJ/mol on average (0.4% of a typical barrier), and by at most 3.", "separate_reactants": {"about": "The zero of every level is the cluster alone at 1 mol/L, and the etchant together with its waters at 18.4 mol/L, which is pure water's 55.3 shared among such clusters, each in the continuum.", "cluster": {"centre": "Si2", "centre's_charge": 1.8, "centre's_neighbours": [{"atoms": "Si2–N5", "group": "NH(Si), which leaves", "length_ang": 1.723, "bond_order": 0.75, "charge": -1.21, "hydrogen_bonds_accepted": 0}, {"atoms": "Si2–N1", "group": "NH₂", "length_ang": 1.705, "bond_order": 0.84, "charge": -1.05, "hydrogen_bonds_accepted": 0, "angle_from_the_leaving_atom": 107}, {"atoms": "Si2–N3", "group": "NH₂", "length_ang": 1.713, "bond_order": 0.81, "charge": -1.06, "hydrogen_bonds_accepted": 0, "angle_from_the_leaving_atom": 121}, {"atoms": "Si2–O4", "group": "OH", "length_ang": 1.667, "bond_order": 0.7, "charge": -0.92, "hydrogen_bonds_accepted": 0, "angle_from_the_leaving_atom": 100}], "highest_filled_eV": -9.376, "lowest_empty_eV": 0.776}, "etchant_with_its_waters": {"molecules": "3 H₂O", "highest_filled_eV": -11.383}}, "mechanism": "associative: the centre takes a new group, and the bond breaks afterwards", "lowest_path_found": [{"point": "the reactants' complex", "molecules": "Si₂H₉N₃O + 3 H₂O", "free_energy_at_25_C_kJ_per_mol": {"ωB97M-V": 14.9, "PBE0-D3(BJ)": 4.8, "r²SCAN-D4": 3.5, "LC-ωPBE-D3(BJ)": 15.3, "CCSD(T)": 17.5, "ωB97M-V in C-PCM": 14.4}, "energy_without_thermal_terms_by_ωB97M-V_kJ_per_mol": -45.8, "centre": "Si2", "centre's_charge": 1.81, "centre's_neighbours": [{"atoms": "Si2–N5", "group": "NH(Si), which leaves", "length_ang": 1.718, "bond_order": 0.77, "charge": -1.2, "hydrogen_bonds_accepted": 0}, {"atoms": "Si2–N1", "group": "NH₂", "length_ang": 1.73, "bond_order": 0.77, "charge": -1.03, "hydrogen_bonds_accepted": 1, "angle_from_the_leaving_atom": 111}, {"atoms": "Si2–N3", "group": "NH₂", "length_ang": 1.735, "bond_order": 0.76, "charge": -1.02, "hydrogen_bonds_accepted": 1, "angle_from_the_leaving_atom": 118}, {"atoms": "Si2–O4", "group": "OH", "length_ang": 1.643, "bond_order": 0.76, "charge": -0.93, "hydrogen_bonds_accepted": 0, "angle_from_the_leaving_atom": 102}]}, {"point": "saddle 1", "what": "Between the two ends of its descents, Si2–O8 forms, H23 moves from O7 to O4 and H24 moves from O8 to O7.", "unstable_mode_per_cm": "951i", "that_mode_mostly_changes": ["O4–H23", "O7–H23"], "free_energy_at_25_C_kJ_per_mol": {"ωB97M-V": 64.6, "PBE0-D3(BJ)": 54.9, "r²SCAN-D4": 44.2, "LC-ωPBE-D3(BJ)": 58.2, "CCSD(T)": 74.3, "ωB97M-V in C-PCM": 70.7}, "energy_without_thermal_terms_by_ωB97M-V_kJ_per_mol": 9.7, "centre": "Si2", "centre's_charge": 1.75, "centre's_neighbours": [{"atoms": "Si2–N5", "group": "NH(Si), which leaves", "length_ang": 1.739, "bond_order": 0.73, "charge": -1.19, "hydrogen_bonds_accepted": 0}, {"atoms": "Si2–N1", "group": "NH₂", "length_ang": 1.72, "bond_order": 0.81, "charge": -1.05, "hydrogen_bonds_accepted": 0, "angle_from_the_leaving_atom": 122}, {"atoms": "Si2–N3", "group": "NH₃", "length_ang": 1.964, "bond_order": 0.44, "charge": -0.76, "hydrogen_bonds_accepted": 0, "angle_from_the_leaving_atom": 92}, {"atoms": "Si2–O4", "group": "O", "length_ang": 1.633, "bond_order": 0.81, "charge": -1.01, "hydrogen_bonds_accepted": 2, "angle_from_the_leaving_atom": 117}, {"atoms": "Si2–O8", "group": "OH₂", "length_ang": 1.998, "bond_order": 0.34, "charge": -0.71, "hydrogen_bonds_accepted": 0, "angle_from_the_leaving_atom": 87}], "other_changing_bonds": [{"atoms": "O4–H23", "length_ang": 1.213, "bond_order": 0.42}, {"atoms": "O7–H23", "length_ang": 1.212, "bond_order": 0.43}, {"atoms": "O7–H24", "length_ang": 1.485, "bond_order": 0.23}, {"atoms": "O8–H24", "length_ang": 1.047, "bond_order": 0.61}]}, {"point": "intermediate 1", "what": "an adduct", "molecules": "Si₂H₁₁N₃O₂ + 2 H₂O", "free_energy_at_25_C_kJ_per_mol": {"ωB97M-V": -3.6, "PBE0-D3(BJ)": -6.3, "r²SCAN-D4": -13.4, "LC-ωPBE-D3(BJ)": -4.3, "CCSD(T)": -1.5, "ωB97M-V in C-PCM": 2.0}, "energy_without_thermal_terms_by_ωB97M-V_kJ_per_mol": -78.6, "centre": "Si2", "centre's_charge": 1.77, "centre's_neighbours": [{"atoms": "Si2–N5", "group": "NH(Si), which leaves", "length_ang": 1.74, "bond_order": 0.75, "charge": -1.18, "hydrogen_bonds_accepted": 0}, {"atoms": "Si2–N1", "group": "NH₃", "length_ang": 2.038, "bond_order": 0.39, "charge": -0.77, "hydrogen_bonds_accepted": 0, "angle_from_the_leaving_atom": 89}, {"atoms": "Si2–N3", "group": "NH₂", "length_ang": 1.756, "bond_order": 0.73, "charge": -1.01, "hydrogen_bonds_accepted": 1, "angle_from_the_leaving_atom": 123}, {"atoms": "Si2–O4", "group": "OH", "length_ang": 1.686, "bond_order": 0.69, "charge": -0.93, "hydrogen_bonds_accepted": 0, "angle_from_the_leaving_atom": 119}, {"atoms": "Si2–O8", "group": "OH", "length_ang": 1.756, "bond_order": 0.56, "charge": -0.9, "hydrogen_bonds_accepted": 1, "angle_from_the_leaving_atom": 95}]}, {"point": "saddle 2", "what": "Between the two ends of its descents, H10 moves from O7 to N5.", "unstable_mode_per_cm": "894i", "that_mode_mostly_changes": ["O7–H10", "N5–H10"], "free_energy_at_25_C_kJ_per_mol": {"ωB97M-V": 37.5, "PBE0-D3(BJ)": 27.2, "r²SCAN-D4": 15.8, "LC-ωPBE-D3(BJ)": 32.5, "CCSD(T)": 44.7, "ωB97M-V in C-PCM": 39.6}, "energy_without_thermal_terms_by_ωB97M-V_kJ_per_mol": -27.2, "centre": "Si2", "centre's_charge": 1.77, "centre's_neighbours": [{"atoms": "Si2–N5", "group": "NH₂(Si), which leaves", "length_ang": 1.93, "bond_order": 0.49, "charge": -1.03, "hydrogen_bonds_accepted": 0}, {"atoms": "Si2–N1", "group": "NH₃", "length_ang": 2.007, "bond_order": 0.4, "charge": -0.76, "hydrogen_bonds_accepted": 0, "angle_from_the_leaving_atom": 179}, {"atoms": "Si2–N3", "group": "NH₂", "length_ang": 1.713, "bond_order": 0.84, "charge": -1.04, "hydrogen_bonds_accepted": 0, "angle_from_the_leaving_atom": 92}, {"atoms": "Si2–O4", "group": "OH", "length_ang": 1.675, "bond_order": 0.71, "charge": -0.94, "hydrogen_bonds_accepted": 0, "angle_from_the_leaving_atom": 93}, {"atoms": "Si2–O8", "group": "OH", "length_ang": 1.674, "bond_order": 0.68, "charge": -0.95, "hydrogen_bonds_accepted": 0, "angle_from_the_leaving_atom": 93}], "other_changing_bonds": [{"atoms": "N5–H10", "length_ang": 1.226, "bond_order": 0.5}, {"atoms": "O7–H10", "length_ang": 1.299, "bond_order": 0.36}]}, {"point": "intermediate 2", "what": "an adduct", "molecules": "Si₂H₁₂N₃O₂⁺ + OH⁻ + H₂O", "free_energy_at_25_C_kJ_per_mol": {"ωB97M-V": 36.8, "PBE0-D3(BJ)": 29.5, "r²SCAN-D4": 19.7, "LC-ωPBE-D3(BJ)": 33.1, "CCSD(T)": 45.2, "ωB97M-V in C-PCM": 41.3}, "energy_without_thermal_terms_by_ωB97M-V_kJ_per_mol": -33.7, "centre": "Si2", "centre's_charge": 1.78, "centre's_neighbours": [{"atoms": "Si2–N5", "group": "NH₂(Si), which leaves", "length_ang": 2.027, "bond_order": 0.41, "charge": -0.96, "hydrogen_bonds_accepted": 0}, {"atoms": "Si2–N1", "group": "NH₃", "length_ang": 1.977, "bond_order": 0.42, "charge": -0.76, "hydrogen_bonds_accepted": 0, "angle_from_the_leaving_atom": 178}, {"atoms": "Si2–N3", "group": "NH₂", "length_ang": 1.709, "bond_order": 0.85, "charge": -1.04, "hydrogen_bonds_accepted": 0, "angle_from_the_leaving_atom": 89}, {"atoms": "Si2–O4", "group": "OH", "length_ang": 1.653, "bond_order": 0.75, "charge": -0.97, "hydrogen_bonds_accepted": 0, "angle_from_the_leaving_atom": 91}, {"atoms": "Si2–O8", "group": "OH", "length_ang": 1.666, "bond_order": 0.69, "charge": -0.95, "hydrogen_bonds_accepted": 0, "angle_from_the_leaving_atom": 91}]}, {"point": "saddle 3", "what": "Between the two ends of its descents, H22 moves from O8 to O7.", "unstable_mode_per_cm": "428i", "that_mode_mostly_changes": ["O7–H22", "O8–H22"], "free_energy_at_25_C_kJ_per_mol": {"ωB97M-V": 32.9, "PBE0-D3(BJ)": 25.7, "r²SCAN-D4": 13.7, "LC-ωPBE-D3(BJ)": 28.8, "CCSD(T)": 42.8, "ωB97M-V in C-PCM": 41.6}, "energy_without_thermal_terms_by_ωB97M-V_kJ_per_mol": -30.1, "note": "By ωB97M-V, with the thermal terms, it lies under a neighbouring minimum, and so is no barrier from that side.", "centre": "Si2", "centre's_charge": 1.77, "centre's_neighbours": [{"atoms": "Si2–N5", "group": "NH₂(Si), which leaves", "length_ang": 2.022, "bond_order": 0.39, "charge": -0.93, "hydrogen_bonds_accepted": 0}, {"atoms": "Si2–N1", "group": "NH₂", "length_ang": 1.713, "bond_order": 0.84, "charge": -1.04, "hydrogen_bonds_accepted": 0, "angle_from_the_leaving_atom": 89}, {"atoms": "Si2–N3", "group": "NH₃", "length_ang": 2.006, "bond_order": 0.41, "charge": -0.76, "hydrogen_bonds_accepted": 0, "angle_from_the_leaving_atom": 178}, {"atoms": "Si2–O4", "group": "OH", "length_ang": 1.669, "bond_order": 0.69, "charge": -0.96, "hydrogen_bonds_accepted": 0, "angle_from_the_leaving_atom": 89}, {"atoms": "Si2–O8", "group": "OH", "length_ang": 1.63, "bond_order": 0.79, "charge": -1.02, "hydrogen_bonds_accepted": 0, "angle_from_the_leaving_atom": 90}], "other_changing_bonds": [{"atoms": "O7–H22", "length_ang": 1.31, "bond_order": 0.35}, {"atoms": "O8–H22", "length_ang": 1.132, "bond_order": 0.5}]}, {"point": "intermediate 3", "what": "an adduct", "molecules": "Si₂H₁₁N₃O₂ + 2 H₂O", "free_energy_at_25_C_kJ_per_mol": {"ωB97M-V": 18.8, "PBE0-D3(BJ)": 16.9, "r²SCAN-D4": 7.3, "LC-ωPBE-D3(BJ)": 15.9, "CCSD(T)": 23.7, "ωB97M-V in C-PCM": 31.5}, "energy_without_thermal_terms_by_ωB97M-V_kJ_per_mol": -44.1, "centre": "Si2", "centre's_charge": 1.75, "centre's_neighbours": [{"atoms": "Si2–N5", "group": "NH₂(Si), which leaves", "length_ang": 2.039, "bond_order": 0.38, "charge": -0.93, "hydrogen_bonds_accepted": 0}, {"atoms": "Si2–N1", "group": "NH₂", "length_ang": 1.727, "bond_order": 0.8, "charge": -1.05, "hydrogen_bonds_accepted": 0, "angle_from_the_leaving_atom": 89}, {"atoms": "Si2–N3", "group": "NH₃", "length_ang": 2.01, "bond_order": 0.41, "charge": -0.76, "hydrogen_bonds_accepted": 0, "angle_from_the_leaving_atom": 173}, {"atoms": "Si2–O4", "group": "OH", "length_ang": 1.689, "bond_order": 0.66, "charge": -0.92, "hydrogen_bonds_accepted": 0, "angle_from_the_leaving_atom": 84}, {"atoms": "Si2–O8", "group": "O", "length_ang": 1.603, "bond_order": 0.91, "charge": -1.1, "hydrogen_bonds_accepted": 2, "angle_from_the_leaving_atom": 94}], "imaginary_modes_counted_as_real_per_cm": ["16i"]}, {"point": "saddle 4", "what": "Between the two ends of its descents, Si2–N5 breaks.", "unstable_mode_per_cm": "168i", "that_mode_mostly_changes": ["Si2–N5"], "free_energy_at_25_C_kJ_per_mol": {"ωB97M-V": 34.9, "PBE0-D3(BJ)": 31.6, "r²SCAN-D4": 22.9, "LC-ωPBE-D3(BJ)": 35.3, "CCSD(T)": 41.7, "ωB97M-V in C-PCM": 48.9}, "energy_without_thermal_terms_by_ωB97M-V_kJ_per_mol": -36.1, "centre": "Si2", "centre's_charge": 1.78, "centre's_neighbours": [{"atoms": "Si2–N5", "group": "NH₂(Si), which leaves", "length_ang": 2.424, "bond_order": 0.2, "charge": -0.97, "hydrogen_bonds_accepted": 0}, {"atoms": "Si2–N1", "group": "NH₃", "length_ang": 1.928, "bond_order": 0.45, "charge": -0.77, "hydrogen_bonds_accepted": 0, "angle_from_the_leaving_atom": 174}, {"atoms": "Si2–N3", "group": "NH₂", "length_ang": 1.742, "bond_order": 0.74, "charge": -1.02, "hydrogen_bonds_accepted": 1, "angle_from_the_leaving_atom": 85}, {"atoms": "Si2–O4", "group": "OH", "length_ang": 1.668, "bond_order": 0.71, "charge": -0.92, "hydrogen_bonds_accepted": 0, "angle_from_the_leaving_atom": 86}, {"atoms": "Si2–O8", "group": "O", "length_ang": 1.577, "bond_order": 1.01, "charge": -1.13, "hydrogen_bonds_accepted": 1, "angle_from_the_leaving_atom": 86}]}, {"point": "the products' complex", "molecules": "SiH₈N₂O₃ + SiH₅N + H₂O", "free_energy_at_25_C_kJ_per_mol": {"ωB97M-V": -32.0, "PBE0-D3(BJ)": -31.9, "r²SCAN-D4": -41.5, "LC-ωPBE-D3(BJ)": -31.3, "CCSD(T)": -27.2, "ωB97M-V in C-PCM": -27.0}, "energy_without_thermal_terms_by_ωB97M-V_kJ_per_mol": -104.1, "centre": "Si2", "centre's_charge": 1.81, "centre's_neighbours": [{"atoms": "Si2–N5", "group": "NH₂(Si), which leaves", "length_ang": 3.773, "bond_order": 0, "charge": -1.02, "hydrogen_bonds_accepted": 1}, {"atoms": "Si2–N1", "group": "NH₃", "length_ang": 2.013, "bond_order": 0.39, "charge": -0.76, "hydrogen_bonds_accepted": 0}, {"atoms": "Si2–N3", "group": "NH₂", "length_ang": 1.729, "bond_order": 0.77, "charge": -1.04, "hydrogen_bonds_accepted": 1}, {"atoms": "Si2–O4", "group": "OH", "length_ang": 1.687, "bond_order": 0.68, "charge": -0.92, "hydrogen_bonds_accepted": 0}, {"atoms": "Si2–O7", "group": "OH", "length_ang": 1.751, "bond_order": 0.59, "charge": -0.91, "hydrogen_bonds_accepted": 1}, {"atoms": "Si2–O8", "group": "OH", "length_ang": 1.687, "bond_order": 0.69, "charge": -0.93, "hydrogen_bonds_accepted": 0}]}], "barrier": {"at_25_C_kJ_per_mol": {"ωB97M-V": 64.6, "PBE0-D3(BJ)": 54.9, "r²SCAN-D4": 44.2, "LC-ωPBE-D3(BJ)": 58.2, "CCSD(T)": 74.3, "ωB97M-V in C-PCM": 70.7}, "range_over_the_methods_kJ_per_mol": 30.1, "that_range_as_percent_of_ωB97M-V's_barrier": 47, "by_ωB97M-V_it_runs": "from the separate reactants to saddle 1", "its_parts_by_ωB97M-V_kJ_per_mol": {"energy_in_a_vacuum": 49.5, "the_continuum": -39.8, "zero_point_energy": 6.8, "thermal_enthalpy": -6.1, "minus_T_times_entropy": 54.2}, "the_same_rise_by_the_structures'_B3LYP-D4_kJ_per_mol": 68.1}, "rates": [{"celsius": 25, "barrier_by_ωB97M-V_kJ_per_mol": 64.6, "log10_of_the_rate_per_second_in_pure_water": {"ωB97M-V": 1.5, "PBE0-D3(BJ)": 3.2, "r²SCAN-D4": 5.1, "LC-ωPBE-D3(BJ)": 2.6, "CCSD(T)": -0.2, "ωB97M-V in C-PCM": 0.4}}, {"celsius": 80, "barrier_by_ωB97M-V_kJ_per_mol": 74.7, "log10_of_the_rate_per_second_in_pure_water": {"ωB97M-V": 1.8, "PBE0-D3(BJ)": 3.2, "r²SCAN-D4": 4.8, "LC-ωPBE-D3(BJ)": 2.8, "CCSD(T)": 0.4, "ωB97M-V in C-PCM": 0.9}}, {"celsius": 160, "barrier_by_ωB97M-V_kJ_per_mol": 89.6, "log10_of_the_rate_per_second_in_pure_water": {"ωB97M-V": 2.1, "PBE0-D3(BJ)": 3.3, "r²SCAN-D4": 4.6, "LC-ωPBE-D3(BJ)": 2.9, "CCSD(T)": 1.0, "ωB97M-V in C-PCM": 1.4}}], "net_reaction": {"about": "That bond's reaction with the neutral reagent, between separate molecules in the continuum with no explicit water, each at 1 mol/L but for water, which is pure. Against eight measured equilibria, ωB97M-V's net reactions are 28 kJ/mol (109%) too favourable for the four in which HF replaces a borate's OH, and 6 (47%) off on average for the rest.", "smiles": "N[Si](N)(O)N[SiH3] + O >> N[SiH3] + N[Si](N)(O)O", "free_energy_at_25_C_kJ_per_mol": {"ωB97M-V": -39.7, "PBE0-D3(BJ)": -37.1, "r²SCAN-D4": -42.0, "LC-ωPBE-D3(BJ)": -36.2, "CCSD(T)": -38.1, "ωB97M-V in C-PCM": -42.7}, "energy_without_thermal_terms_by_ωB97M-V_kJ_per_mol": -24.9}, "other_saddles_or_held_points": {"about": "These are the structures' own B3LYP-D4 energies, with no thermal terms, above the reactants' complex. None is on the paths above.", "list": [{"between": ["an adduct", "an adduct"], "is_a_saddle": true, "energy_kJ_per_mol": 10.9, "changing_bonds_ang": ["O–H 1.13", "O–H 1.31"]}, {"between": ["intermediate 1", "an adduct"], "is_a_saddle": true, "energy_kJ_per_mol": 19.3, "changing_bonds_ang": ["N–H 1.23", "O–H 1.30"]}, {"between": ["intermediate 3", "intermediate 1"], "is_a_saddle": true, "energy_kJ_per_mol": 45.7, "changing_bonds_ang": ["N–H 1.18", "O–H 1.36"]}, {"between": ["the reactants' complex", "an adduct"], "is_a_saddle": true, "energy_kJ_per_mol": 84.1, "changing_bonds_ang": ["N–H 1.24", "Si–O 2.00", "O–H 1.04", "O–H 1.49", "O–H 1.28"]}]}, "starts_in_the_search": 9734, "series": ["Si–NHSiH₃, with NH₂ or OH on the centre, in which what changes is the number of OH groups on the centre", "Si(NH₂)₂(OH)–NHSiH₃ with each etchant"], "structures_ang": {"the separate cluster": ["N -0.468 0.579 2.081", "Si -0.015 0.574 0.437", "N 1.290 1.677 0.331", "O -1.118 1.071 -0.710", "N 0.180 -1.072 -0.034", "Si -0.251 -1.839 -1.521", "H -0.494 1.441 2.620", "H -1.112 -0.114 2.453", "H 1.650 1.953 -0.581", "H 2.042 1.643 1.017", "H -1.260 2.024 -0.802", "H 0.674 -1.667 0.631", "H -1.722 -1.955 -1.709", "H 0.326 -3.207 -1.509", "H 0.279 -1.109 -2.703"], "the reactants' complex": ["N -1.526 0.593 -0.489", "Si -0.426 -0.666 -0.045", "N -0.459 -0.666 1.690", "O 1.125 -0.399 -0.517", "N -0.795 -2.134 -0.858", "Si 0.243 -3.142 -1.808", "O 2.043 2.045 0.245", "O 0.646 1.761 2.625", "O -0.077 2.898 -1.324", "H -2.077 1.023 0.254", "H -2.127 0.426 -1.297", "H 0.161 -1.341 2.142", "H -1.380 -0.742 2.126", "H 1.546 0.456 -0.240", "H -1.750 -2.477 -0.755", "H -0.546 -4.329 -2.224", "H 1.434 -3.605 -1.048", "H 0.744 -2.456 -3.028", "H 1.644 2.034 1.148", "H 1.365 2.499 -0.308", "H 1.166 1.552 3.416", "H 0.237 0.895 2.346", "H -0.616 2.109 -1.049", "H -0.573 3.666 -1.002"], "saddle 1": ["N -2.060 0.423 -1.220", "Si -0.729 0.185 -0.158", "N -1.647 1.178 1.266", "O -0.633 -1.159 0.765", "N 0.630 1.270 -0.127", "Si 2.158 1.132 -0.912", "O 0.168 -3.032 -0.530", "O 0.225 -0.795 -1.615", "O 0.800 -0.818 3.001", "H -2.540 0.734 1.505", "H -2.044 0.170 -2.203", "H -1.853 2.157 1.043", "H -1.091 1.179 2.127", "H 1.044 -3.304 -0.221", "H 0.276 -0.951 2.161", "H 2.884 -0.126 -0.599", "H 2.097 1.255 -2.393", "H 2.989 2.263 -0.412", "H -0.028 -0.703 -2.546", "H 0.563 2.071 0.499", "H -2.803 1.088 -1.022", "H 1.534 -0.245 2.737", "H -0.232 -2.165 0.216", "H 0.289 -1.808 -1.361"], "intermediate 1": ["N 0.400 1.891 1.329", "Si -0.210 0.270 0.256", "N 1.415 -0.360 0.473", "O -0.437 1.412 -0.963", "N -1.478 0.025 1.422", "Si -2.833 -1.031 1.258", "O 0.787 -1.013 -3.158", "O -0.727 -1.038 -0.796", "O 2.833 0.439 -1.814", "H 1.525 -1.365 0.344", "H 1.214 2.337 0.897", "H 1.953 -0.080 1.293", "H 2.386 0.184 -0.957", "H -0.738 1.028 -1.798", "H 1.565 -0.517 -2.825", "H -3.697 -0.722 0.088", "H -3.661 -0.874 2.485", "H -2.453 -2.465 1.152", "H 0.206 -1.072 -2.365", "H -1.496 0.601 2.261", "H 0.658 1.679 2.298", "H -0.333 2.605 1.368", "H -0.574 -1.932 -0.458", "H 3.696 0.001 -1.788"], "saddle 2": ["N -2.102 -0.942 -1.779", "Si -0.405 -0.416 -0.845", "N 0.379 -1.666 -1.715", "O -0.677 1.116 -1.466", "N 1.235 0.120 0.020", "Si 1.829 -0.807 1.401", "O 0.574 2.483 0.555", "O -1.172 -0.737 0.608", "O -1.225 1.519 2.215", "H 1.022 1.282 0.347", "H -2.871 -0.348 -1.459", "H -0.080 -2.291 -2.371", "H 1.370 -1.868 -1.632", "H -0.221 1.829 -0.964", "H -0.829 1.345 3.082", "H 1.648 -2.265 1.206", "H 1.112 -0.376 2.621", "H 3.277 -0.526 1.565", "H 1.316 3.077 0.735", "H 1.973 0.211 -0.687", "H -2.379 -1.908 -1.584", "H -2.057 -0.842 -2.797", "H -1.204 0.013 1.251", "H -0.512 1.997 1.691"], "intermediate 2": ["N -2.095 -0.892 -1.759", "Si -0.408 -0.417 -0.844", "N 0.384 -1.657 -1.711", "O -0.589 1.137 -1.378", "N 1.350 0.051 0.050", "Si 1.859 -0.928 1.458", "O 0.414 2.599 0.491", "O -1.107 -0.746 0.632", "O -1.193 1.505 2.168", "H 1.235 1.059 0.332", "H -2.852 -0.294 -1.419", "H -0.082 -2.270 -2.373", "H 1.376 -1.863 -1.649", "H -0.198 1.841 -0.752", "H -0.725 1.371 3.005", "H 1.587 -2.354 1.186", "H 1.120 -0.451 2.642", "H 3.315 -0.730 1.659", "H 0.683 3.527 0.456", "H 2.084 0.073 -0.668", "H -2.388 -1.860 -1.589", "H -2.056 -0.766 -2.775", "H -1.166 0.022 1.259", "H -0.548 2.041 1.579"], "saddle 3": ["N 1.727 1.928 0.055", "Si 0.548 0.685 0.041", "N -0.330 1.583 -1.522", "O -0.830 0.869 0.964", "N 1.457 -0.162 1.636", "Si 0.967 -1.880 1.852", "O -1.285 -1.540 -1.938", "O 0.697 -0.719 -0.774", "O -2.926 -0.323 -0.331", "H -0.622 2.546 -1.326", "H 2.487 1.988 0.725", "H 0.282 1.616 -2.343", "H -1.173 1.079 -1.813", "H -1.657 0.524 0.544", "H -3.487 0.254 -0.869", "H -0.463 -2.045 1.543", "H 1.193 -2.210 3.282", "H 1.840 -2.724 1.017", "H -2.347 -0.838 -0.995", "H 1.256 0.392 2.476", "H 1.725 2.717 -0.584", "H -0.203 -1.123 -1.329", "H 2.477 -0.117 1.522", "H -1.333 -2.501 -1.834"], "intermediate 3": ["N 1.121 -0.859 1.984", "Si -0.020 -0.272 0.827", "N -1.222 0.275 2.342", "O -1.182 -1.363 0.269", "N 1.142 -1.052 -0.655", "Si 0.348 -1.163 -2.263", "O 1.637 1.972 -1.658", "O -0.009 1.202 0.198", "O -2.245 2.087 -0.830", "H -1.490 -0.480 2.982", "H 1.087 -0.582 2.961", "H -2.091 0.690 1.991", "H -0.775 1.002 2.909", "H -2.076 -1.303 0.630", "H 2.503 2.062 -1.236", "H -0.274 -2.499 -2.351", "H 1.399 -1.039 -3.300", "H -0.647 -0.091 -2.425", "H 1.013 1.675 -0.913", "H -1.382 1.730 -0.439", "H 2.061 -1.142 1.725", "H -2.350 1.604 -1.663", "H 1.469 -1.984 -0.374", "H 1.983 -0.469 -0.713"], "saddle 4": ["N 0.895 -1.219 2.094", "Si 0.666 0.208 0.817", "N 1.309 -0.746 -0.490", "O 1.749 1.150 1.666", "N 0.616 2.013 -0.800", "Si -0.847 1.865 -1.778", "O -0.753 -2.628 -1.181", "O -0.886 0.444 0.975", "O -2.739 -1.123 0.100", "H 2.075 -1.376 -0.248", "H 1.863 -1.540 2.214", "H 1.554 -0.279 -1.360", "H -0.016 -1.997 -0.983", "H 1.958 2.024 1.311", "H -2.013 -0.506 0.465", "H -1.994 2.387 -1.007", "H -1.046 0.452 -2.162", "H -0.717 2.663 -3.027", "H -3.127 -1.549 0.879", "H 1.480 2.050 -1.349", "H 0.568 -0.923 3.019", "H 0.337 -2.041 1.838", "H -1.530 -2.197 -0.758", "H 0.597 2.868 -0.237"], "the products' complex": ["N -0.681 0.034 -2.396", "Si -0.943 -0.966 -0.669", "N -1.650 0.471 -0.018", "O 0.736 -1.119 -0.721", "N 0.911 1.667 1.295", "Si 2.437 1.544 0.482", "O -1.158 -1.817 0.846", "O -1.793 -2.063 -1.628", "O 0.288 -0.614 2.932", "H 0.584 0.209 2.475", "H -0.110 0.876 -2.275", "H -2.188 0.404 0.842", "H -2.003 1.220 -0.606", "H 1.116 -1.515 0.075", "H 0.067 1.364 0.787", "H 2.362 1.802 -0.982", "H 3.039 0.201 0.669", "H 3.343 2.551 1.093", "H -0.862 -2.738 0.843", "H 0.724 2.560 1.752", "H -1.562 0.326 -2.828", "H -0.196 -0.549 -3.083", "H -2.213 -2.776 -1.127", "H -0.248 -1.072 2.243"]}, "run_times": ["search by a learned potential (OrbMol-v2) plus a model of solvation (24 atoms): 567 s on 32 vCPUs (AMD EPYC).", "convergence of saddles, with the descents to their ends, by B3LYP-D4 in C-PCM water, in PySCF, 8 runs (24 atoms): 362 to 832 s each on 8 vCPUs (AMD EPYC, Intel Xeon).", "relaxation of the lowest candidates by B3LYP-D4 in C-PCM water, in PySCF, 6 runs (24 atoms): 34 to 451 s each on 8 vCPUs (AMD EPYC, Intel Xeon).", "vibrations by B3LYP-D4 in C-PCM water, in PySCF, 10 runs (15 to 24 atoms): 123 to 608 s each on 16 vCPUs (AMD EPYC).", "def2-TZVPD single points in PySCF, in four functionals in SMD water, and in ωB97M-V also in C-PCM and a vacuum, 16 runs (3 to 24 atoms): 18 to 639 s each on 4 vCPUs (AMD EPYC, Intel Xeon).", "search by a learned potential (OrbMol-v2) plus a model of solvation, 3 runs (9 to 15 atoms): 59 to 269 s each on 16 vCPUs (AMD EPYC, Intel Xeon).", "relaxation of the lowest candidates by B3LYP-D4 in C-PCM water, in PySCF, 5 runs (3 to 15 atoms): 17 to 186 s each on 4 vCPUs (AMD EPYC).", "vibrations by B3LYP-D4 in C-PCM water, in PySCF, 4 runs (3 to 11 atoms): 7 to 155 s each on 4 vCPUs (AMD EPYC, Intel Xeon).", "search by a learned potential (OrbMol-v2) plus a model of solvation, 2 runs (3 to 7 atoms): 10 to 22 s each on 4 vCPUs (AMD EPYC)."]}